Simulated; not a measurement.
{"formula": "CaB3O3(OH)5·H2O", "space_group": "P-1", "property": "surface energy and band edges", "of": {"face": "(0 1 0)", "termination": "H, with O2H at 0.25 Å beneath it as cut"}, "method": {"name": "r²SCAN+rVV10 on a slab, with HSE06 for the band edges that are marked so", "program": "dft", "known_error": "In our tests on ten faces, ionisation energies were on average 0.4 eV off in HSE06 and 0.8 in r²SCAN, and up to 1.1 and 1.7 too low (MgO), and seven faces' affinities 0.3 and 0.4 eV off on average, and up to 0.9 and 1.2; the surface energy is untested."}, "notes": ["The band edges are the crystal's own, and leave out the face's states in the gap.", "Layers, chains or molecules can stay where the learned potential left them, with forces under the limit, so the outer atoms' moves are unsure.", "The cut breaks 3.8 H–O (0.98 Å) bonds per nm², besides 7.6 H···O (1.75 to 1.82 Å) hydrogen bonds, for the two new faces together.", "The slab is bare and stoichiometric. A learned potential (PET-OMat) chose its cut and starting positions, from which r²SCAN+rVV10 relaxed it, with its middle held. A reconstruction may have been missed.", "The remaining notes are on the crystal's structure and ground state.", "The gap in r²SCAN+rVV10 is typically 20 to 30% too narrow, by our tests."], "caution": "Some of these results are doubtful; see the notes after them.", "values": {"surface_energy_J_per_m2": 0.37, "ionisation_energy_eV": 7.32, "electron_affinity_eV": 1.11, "ionisation_energy_hse06_eV": 8.19, "electron_affinity_hse06_eV": 0.61, "gap_at_face_eV": 5.94, "filled_surface_states_above_valence_top_eV": 0.17, "empty_surface_states_below_conduction_bottom_eV": 0.11, "tensile_surface_stress_averaged_over_directions_N_per_m": 0.0, "outer_atoms_move_out_from_slab_middle_A": {"H": 0.19}}, "structure": {"cell": {"a": 6.416, "b": 6.546, "c": 8.17, "alpha": 86.74, "beta": 89.57, "gamma": 77.45}, "sites": [["Ca", "2i", 0.2446, 0.4907, 0.1237], ["H", "2i", 0.0538, 0.8734, 0.2854], ["H", "2i", 0.0603, 0.3345, 0.4013], ["H", "2i", 0.1516, 0.0404, 0.0849], ["H", "2i", 0.2242, 0.4552, 0.4748], ["H", "2i", 0.2699, 0.7593, 0.5604], ["H", "2i", 0.3344, 0.0795, 0.4001], ["H", "2i", 0.3574, 0.8214, 0.8442], ["B", "2i", 0.1684, 0.208, 0.8676], ["B", "2i", 0.3011, 0.5408, 0.7622], ["B", "2i", 0.4909, 0.1787, 0.6983], ["O", "2i", 0.0415, 0.8374, 0.1734], ["O", "2i", 0.1487, 0.437, 0.8453], ["O", "2i", 0.198, 0.6584, 0.6161], ["O", "2i", 0.2088, 0.1591, 0.0416], ["O", "2i", 0.2114, 0.3488, 0.3971], ["O", "2i", 0.3331, 0.0897, 0.7621], ["O", "2i", 0.3442, 0.929, 0.393], ["O", "2i", 0.3794, 0.6728, 0.8794], ["O", "2i", 0.4949, 0.3841, 0.7174]], "relaxed_in": "r²SCAN+rVV10", "starting_structure": "a measured one from the Crystallography Open Database", "slab": {"atoms": 120, "thickness_A": 19.1, "surface_cell": {"a": 6.42, "b": 8.17, "gamma": 90.4}}}, "ground_state": {"method": "r²SCAN+rVV10", "program": "dft", "energy_above_hull_meV_per_atom": 2, "magnetic_order": "none"}, "notes_on_the_results": {"notes": ["Relaxing forms new H–O bonds of 0.97 Å in place of severed ones.", "The lowest of the face's empty states lies only 1.21 eV under the vacuum level, and so may reach well outside the face.", "The gap is wider than any in our tests, so the band edges may be off by more than in those.", "Another cut of this face gives 0.33 J/m²."]}, "run_times": {"this_property": ["The learned potential PET-OMat, first guess at the structure, which DFT may not use (40 atoms): 27 s on 4 vCPUs (AMD EPYC).", "The learned potential PET-OMat, screening and relaxations of candidate slabs, 5 runs: from 12 s (at most 128 atoms) to 9.8 min (at most 200 atoms, 1 face) on 16 vCPUs, summing to 31 min.", "r²SCAN+rVV10 relaxation in a fixed cell, 8 runs (cell with vacuum): from 20 s (80 atoms, 6 k-points, 7 steps) to 3.1 min (320 atoms, 4 k-points, 8 steps) on 16 vCPUs, summing to 9.2 min.", "r²SCAN+rVV10 single point, 15 runs: from 6 s (40 atoms, 48 k-points) to 1.9 min (320 atoms, 4 k-points, cell with vacuum) on 16 vCPUs, summing to 7.1 min.", "r²SCAN+rVV10 single point with band energies, 6 runs: from 5 s (40 atoms, 18 k-points, bands at 1 k-point) to 4.5 min (320 atoms, 4 k-points, bands at 14 k-points, cell with vacuum) on 16 vCPUs, summing to 7.7 min.", "HSE06 single point with band energies (40 atoms, 18 k-points, bands at 1 k-point): 15 s on 16 vCPUs (AMD EPYC).", "HSE06 single point, 4 runs (cell with vacuum): from 30 s (80 atoms, 4 k-points) to 3.3 min (200 atoms, 2 k-points) on 16 vCPUs (AMD EPYC), summing to 5.1 min.", "Together these used 16 vCPU-hours.", "These runs were for 4 cuts of its faces together."]}}